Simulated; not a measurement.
{"formula": "La3MnAl3Si2", "space_group": "P-62m", "property": "orbital make-up of the electronic states", "method": {"name": "r²SCAN, with Löwdin's projections of the states", "program": "our DFT code", "known_error": "In our tests on 61 crystals, our DFT code and VASP agreed within 0.05 eV on a centre and 1 point on a share nine times in ten, but another choice of orbitals often changes a share by 10 to 60% of itself, and typically moves a centre by 0.1 eV, or by 0.3 for an early metal's d and 0.7 for a metal's p."}, "notes": ["Our DFT code projects the states on free atoms' orbitals, made orthogonal by Löwdin's method, and our own script averages over energy, so counts and shares are approximate.", "A shell's centre is the mean energy of the middle 80% of its filled states, over all its element's atoms, and its marks are the means around their 10% and 90% points. Its count includes its share of the bonds, so a formally empty shell has one too.", "Energies are from the Fermi level, and states are counted down to −12 eV, or −17 for La 5d, Al 3p and Si 3p. A shell may have gaps between its marks, so its centre is a mean and needn't be a level. Weight in a distant band can pull a mark far out, and the centre too.", "Densities of states are of both spins, and are converged to about 5%, except beside narrow peaks and in dips. Those at the Fermi level are averaged over about 0.1 eV, so beside a steep edge they take in its tail.", "The rest of the states lies in shells that aren't named, such as most elements' outer s, or in no orbital, as between the atoms. Most metals' empty p shells aren't projected on, so their neighbours' counts and shares take in part of that weight.", "The d shell of La is wide enough to take in part of the neighbours' states, so its weight in the filled states and at the Fermi level can be too high.", "The f shell of La is empty in the free atom, so its count is mixed in from other states, and its weight in the filled states and at the Fermi level depends much on the projection.", "The remaining notes are on the crystal's structure and ground state.", "r²SCAN can give a metal moments that are too large, or that the real one lacks, and can choose the wrong order."], "values": {"filled_shells": {"La 5d": {"electrons_per_atom": 2.3, "centre_eV": -2.34, "lower_mark_eV": -6.5, "upper_mark_eV": -0.5}, "La 4f": {"electrons_per_atom": 0.2, "centre_eV": -1.7, "lower_mark_eV": -4.5, "upper_mark_eV": -0.4}, "Mn 3d": {"electrons_per_atom": 5.6, "centre_eV": -3.05, "lower_mark_eV": -3.9, "upper_mark_eV": -1.1}, "Al 3p": {"electrons_per_atom": 2.1, "centre_eV": -2.81, "lower_mark_eV": -7.0, "upper_mark_eV": -0.8}, "Si 3p": {"electrons_per_atom": 2.9, "centre_eV": -2.29, "lower_mark_eV": -5.2, "upper_mark_eV": -0.9}}, "states_at_the_fermi_level_per_eV_per_atom": 0.39, "mean_states_per_eV_per_atom_in_ranges_from_the_fermi_level": {"−1.5 to 0 eV": 0.59, "−0.3 to 0 eV": 0.35, "0 to 0.3 eV": 0.33, "0 to 1.5 eV": 0.66}, "shares_at_the_fermi_level_percent": {"La 5d": 44, "Mn 3d": 19, "Al 3p": 14, "Si 3p": 8, "La 4f": 4, "the rest": 11}, "states_at_the_fermi_level_per_eV_per_atom_of_its_element": {"La 5d": 0.52, "La 4f": 0.052, "Mn 3d": 0.65, "Al 3p": 0.16, "Si 3p": 0.14}}, "structure": {"cell": {"a": 7.221, "c": 4.452}, "sites": [["La", "3f", 0.4107, 0, 0], ["Mn", "1a", 0, 0, 0], ["Al", "3g", 0.767, 0, 0.5], ["Si", "2d", "1/3", "2/3", 0.5]], "relaxed_in": "r²SCAN", "starting_structure": "a calculated one from the Alexandria database"}, "ground_state": {"method": "r²SCAN", "program": "our DFT code", "energy_above_hull_meV_per_atom": 47, "magnetic_order": "antiferromagnetic"}, "notes_on_the_results": {"notes": ["Within 1.5 eV of the Fermi level the density of states, per eV and atom and averaged over about 0.1 eV, is highest (1.20) at the upper end of that range. Within 1.5 eV of the Fermi level it is lowest (0.22) at +0.35 eV."]}, "run_times": {"this_property": ["Our DFT code, r²SCAN single point with density of states (18 atoms, 144 k-points, 968-point k-mesh for the density of states, spin-polarised): 49 s on 16 vCPUs (AMD EPYC)."]}}